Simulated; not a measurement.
{"formula": "SrCoO3", "space_group": "P6_3/mmc", "property": "Bader charges", "method": {"name": "r²SCAN+U (U = 2.3 eV on Co), with Bader's analysis of the density", "program": "our DFT code", "known_error": "In our tests on over 100 crystals, our DFT code's and VASP's mean charges of an element differed by 0.01 e in the median, and by about 0.3 e at most, in perchlorates, where our DFT code's match a calculation with all the electrons."}, "notes": ["A Bader charge is not an oxidation state: in a salt it's usually smaller, and in an alloy it also counts how the atoms share the space.", "Our own script averages the atoms' charges, and gives any maximum of the density on a bond between two like atoms of a non-metal or metalloid to those atoms.", "The remaining notes are on the crystal's structure and ground state.", "In our tests on oxides, the gap in r²SCAN with a U missed measured ones by 0.5 eV on average, and was about as often too wide as too narrow.", "r²SCAN+U can choose the wrong magnetic order, or give one to a crystal that really has none."], "caution": "The crystal's structure or ground state is in some doubt; see the notes after the results.", "values": {"mean_charges_e": {"Sr": 1.68, "Co": 1.59, "O": -1.09}, "mean_basin_volumes_Å3": {"Sr": 16.3, "Co": 6.4, "O": 12.2}}, "structure": {"cell": {"a": 5.402, "c": 4.71}, "sites": [["Sr", "2c", "1/3", "2/3", 0.25], ["Co", "2a", 0, 0, 0], ["O", "6h", 0.8451, 0.6902, 0.25]], "relaxed_in": "r²SCAN+U (U = 2.3 eV on Co)", "starting_structure": "a guess, made by putting other elements into another crystal's structure, and relaxing or resizing it with learned potentials"}, "ground_state": {"method": "r²SCAN+U", "program": "our DFT code", "energy_above_hull_meV_per_atom": 18, "magnetic_order": "ferromagnetic", "kind_of_order_is_decided_in_this_method": false}, "notes_on_the_results": {"notes": ["The remaining notes are on the crystal's structure and ground state.", "Another structure of this formula, one built by analogy with a form of BaSr₃Co₄O₁₂, in space group Pnma, lies 15 meV per atom below the crystal.", "The magnetic order is undecided, since the lowest states are too close to rank with confidence.", "The gap depends on the order: in r²SCAN+U and on the same k-points, another state, with opposed spins and no net moment, has a gap that is 0.09 eV wider."]}, "run_times": {"this_property": ["Our DFT code, r²SCAN+U single point with Bader charges (10 atoms, 384 k-points, spin-polarised): 82 s on 4 vCPUs (Intel Xeon)."]}}